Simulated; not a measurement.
{"formula": "Cr", "space_group": "Im-3m", "property": "lattice thermal conductivity", "of": {"temperature_K": 300}, "method": {"name": "the phonons' Boltzmann equation with three-phonon, four-phonon and isotope scattering but none by electrons or spins, and wave-like tunnelling between branches, on forces from r²SCAN", "program": "The DFT code, phono3py 4.13 and FourPhonon 1.3, with our own scripts for the force constants", "known_error": "In our test on six metals, against the lattice's part in published calculations that have the electrons' scattering, three came within 15% and three were about 2 to 4 times too high, and four carbides and nitrides that we checked for their high values were 4 to 9 times too high."}, "notes": ["The conductivity is a mean over directions, for the perfect lattice as it is at 0 K, whether or not that survives to this temperature.", "The force constants were fitted to the forces in 68 randomly displaced supercells.", "The forces are those of its antiferromagnetic order at 0 K. Heat that the spins carry is left out, and so is their scattering of phonons.", "In r²SCAN the crystal has no gap, or one of under 0.1 eV. Heat that electrons carry, which is most of a good metal's, is left out, and so is their scattering of phonons. In our test, InAs, InSb and black phosphorus, whose calculated gaps are under 0.1 eV, came within 13% of their measured conductivities. Cu, TiC and θ-TaN came within 15% of the lattice's part in published calculations that have that scattering, but W was 4 times as high. Al was about 2 to 3.5 times as high as published even without it.", "The strongest bonds set the cubic forces' share, which says little of a loosely held atom.", "The carriers' medians are weighted by the heat that each mode carries, and that of the free path needn't be the product of the other two. These medians follow whichever modes still carry the heat, so more scattering can raise them.", "Branches are counted from the lowest at each wavevector.", "The phonons' mesh has 29,791 wavevectors, and a listed mode's share of the heat is that of all its equivalent wavevectors together. The modes nearest Γ also stand for the longer waves that the mesh misses, so their shares, and those of the lowest frequencies, depend on the mesh.", "The grains' walls are taken to scatter every phonon.", "The heat capacity and the diffusivity too are the vibrations' alone.", "The supercells' electrons are smeared by 0.2 eV, which weakens any anomaly that comes from the Fermi surface.", "Wavevectors q are in the reciprocal axes of the conventional cell.", "The remaining notes are on the crystal's structure and ground state.", "r²SCAN can give a metal moments that are too large, or that the real one lacks, and can choose the wrong order.", "r²SCAN's large moments on Cr made several metals' volumes over 5% too large in our tests."], "caution": "Some of these results are doubtful; see the notes after them.", "values": {"conductivity_W_per_m_K": 290, "isotopically_pure_conductivity_W_per_m_K": 650, "conductivity_in_100_nm_grains_W_per_m_K": 91, "lattice_thermal_diffusivity_mm2_per_s": 100, "isochoric_heat_capacity_MJ_per_m3_K": 2.86, "heat_carriers": {"median_free_path_nm": 240, "median_speed_km_per_s": 3.4, "median_lifetime_ps": 45, "percent_of_heat_capacity_that_carries_half_the_heat": 11}, "frequency_below_which_heat_is_carried_cm-1": {"50%": 183, "90%": 256}, "percent_of_heat_by_frequency_cm-1": {"0 to 50": 2, "50 to 100": 5, "100 to 150": 20, "150 to 200": 36, "200 to 250": 25, "250 to 300": 12}, "percent_of_heat_by_branch": {"1": 33, "2": 32, "3": 35}, "modes_that_carry_the_most_heat": [{"branch": 3, "at": "q = (1/31, 1/31, 0)", "equivalent_wavevectors": 12, "frequency_cm-1": 32, "speed_km_per_s": 6.2, "lifetime_ps": 260, "percent_of_heat": 0.8}, {"branch": 3, "at": "q = (5/31, 4/31, 1/31)", "equivalent_wavevectors": 48, "frequency_cm-1": 143, "speed_km_per_s": 5.6, "lifetime_ps": 81, "percent_of_heat": 0.7}, {"branch": 3, "at": "q = (6/31, 3/31, 1/31)", "equivalent_wavevectors": 48, "frequency_cm-1": 151, "speed_km_per_s": 5.6, "lifetime_ps": 57, "percent_of_heat": 0.5}, {"branch": 3, "at": "q = (6/31, 4/31, 2/31)", "equivalent_wavevectors": 48, "frequency_cm-1": 162, "speed_km_per_s": 5.3, "lifetime_ps": 67, "percent_of_heat": 0.5}, {"branch": 3, "at": "q = (5/31, 4/31, 3/31)", "equivalent_wavevectors": 48, "frequency_cm-1": 152, "speed_km_per_s": 5.3, "lifetime_ps": 63, "percent_of_heat": 0.5}, {"branch": 3, "at": "q = (4/31, 3/31, 1/31)", "equivalent_wavevectors": 48, "frequency_cm-1": 114, "speed_km_per_s": 5.9, "lifetime_ps": 49, "percent_of_heat": 0.5}, {"branch": 3, "at": "q = (6/31, 5/31, 1/31)", "equivalent_wavevectors": 48, "frequency_cm-1": 171, "speed_km_per_s": 5.3, "lifetime_ps": 68, "percent_of_heat": 0.5}, {"branch": 3, "at": "q = (5/31, 3/31, 2/31)", "equivalent_wavevectors": 48, "frequency_cm-1": 136, "speed_km_per_s": 5.7, "lifetime_ps": 50, "percent_of_heat": 0.5}], "heat_capacity_weighted_anharmonic_linewidth_percent_of_frequency": 0.056, "cubic_forces_at_classical_thermal_displacements_percent_of_harmonic": 8, "four_phonon_percent_of_heat_carrying_phonons_scattering": 10, "tunnelling_percent_of_conductivity": 0}, "measured": ["Measured: thermal conductivity 90 W/(m K) (300 K, highest-purity specimen).", "Measured: thermal conductivity 93.9 W/(m K) (bcc, 298 K)."], "structure": {"cell": {"a": 2.961}, "sites": [["Cr", "2a", 0, 0, 0]], "relaxed_in": "r²SCAN", "starting_structure": "a measured one from the Crystallography Open Database"}, "ground_state": {"method": "r²SCAN", "program": "dft", "energy_above_hull_meV_per_atom": 0, "magnetic_order": "antiferromagnetic"}, "notes_on_the_results": {"notes": ["Its phonons live so long that scattering by electrons, which is left out, may well dominate. So the conductivity may be several times too high, and fall too fast with temperature.", "The conductivity would be 23% higher without four-phonon scattering, and 36% lower in the relaxation-time approximation. The rise without four-phonon scattering is more than those collisions' share suggests, partly since it rests on modes with little other scattering, which are sampled coarsely.", "A separate calculation of its harmonic spectrum, by frozen waves, found no imaginary mode at its own wavevectors.", "The remaining notes are on the crystal's structure and ground state.", "Its volume ends 8% larger than in the measured structure from which it began, which is beyond the usual error.", "Learned potentials relaxed some other structures of this formula and put them higher, and DFT didn't calculate them, so one may still be lower."]}, "run_times": {"this_property": ["Drawing of randomly displaced supercells: 1 s on 4 vCPUs (AMD EPYC).", "r²SCAN single point, 72 runs (spin-polarised): from 31 s (16 atoms, 72 k-points) to 6.5 min (32 atoms, 60 k-points) on 16 vCPUs, summing to 2.2 h.", "phono3py and FourPhonon, phonon Boltzmann transport with three-phonon scattering and randomly sampled four-phonon processes, after a fit of force constants to given forces (1 atom, 29,791 three-phonon q-points): 9.2 min on 16 vCPUs (AMD EPYC).", "Together these used 38 vCPU-hours."]}}